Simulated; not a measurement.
{"formula": "C10H15LiO2S", "space_group": "P-1", "property": "electric field gradients and quadrupole couplings", "method": {"name": "r²SCAN+rVV10", "program": "dft", "known_error": "In our tests on 74 crystals, 83 quadrupole couplings of various elements lay typically 10% from the measured ones, and within 25% four times in five, though small ones can be far off."}, "notes": ["The gradients are for atoms at rest. Vzz is the tensor's principal value of largest size. A coupling is the size of eQVzz/h, for the isotope's tabulated quadrupole moment Q (Stone, IAEA, INDC(NDS)-0833, 2021). A site's number counts its element's sites in the structure's order.", "Our tests had no ²H. Where water or a CH₃, NH₃ or NH₄ group turns, a measured coupling is an average, and can be far smaller.", "The remaining notes are on the crystal's structure and ground state.", "In a crystal of molecules, the gap in r²SCAN+rVV10 was typically 35 to 45% narrower than by G₀W₀ in our tests."], "caution": "Some of these results are doubtful; see the notes after them.", "structure": {"cell": {"a": 8.164, "b": 8.022, "c": 9.783, "alpha": 100.91, "beta": 108.53, "gamma": 112.99}, "sites": [["Li", "2i", 0.0889, 0.4276, 0.4558], ["H", "2i", 0.0498, 0.0345, 0.1509], ["H", "2i", 0.0723, 0.7199, 0.0688], ["H", "2i", 0.0762, 0.2712, 0.1717], ["H", "2i", 0.1223, 0.119, 0.6829], ["H", "2i", 0.1496, 0.95, 0.5568], ["H", "2i", 0.2736, 0.8628, 0.959], ["H", "2i", 0.2821, 0.09, 0.0185], ["H", "2i", 0.3175, 0.4489, 0.0541], ["H", "2i", 0.3368, 0.8856, 0.4554], ["H", "2i", 0.3602, 0.7606, 0.2988], ["H", "2i", 0.3781, 0.9284, 0.7731], ["H", "2i", 0.3782, 0.247, 0.4941], ["H", "2i", 0.4397, 0.1736, 0.8573], ["H", "2i", 0.4381, 0.1442, 0.3512], ["H", "2i", 0.4526, 0.3761, 0.3767], ["C", "2i", 0.0078, 0.868, 0.8205], ["C", "2i", 0.0173, 0.3441, 0.8748], ["C", "2i", 0.0616, 0.6481, 0.2749], ["C", "2i", 0.0751, 0.4467, 0.6724], ["C", "2i", 0.145, 0.9921, 0.6676], ["C", "2i", 0.2192, 0.4324, 0.9419], ["C", "2i", 0.2318, 0.9643, 0.9184], ["C", "2i", 0.2797, 0.7413, 0.371], ["C", "2i", 0.3207, 0.0238, 0.8065], ["C", "2i", 0.4753, 0.2797, 0.4361], ["O", "2i", 0.021, 0.1688, 0.3373], ["O", "2i", 0.3232, 0.6246, 0.4554], ["S", "2i", 0.3033, 0.525, 0.8179]], "relaxed_in": "r²SCAN+rVV10", "starting_structure": "a measured one from the Crystallography Open Database"}, "values": {"sites": {"Li": {"Vzz_1e21_V_per_m2": -0.124, "asymmetry": 0.95, "Vzz_axis": "towards a neighbouring C", "isotope": "7Li", "quadrupole_coupling_size_MHz": 0.12, "highest_NQR_line_MHz": 0.069}, "H1": {"Vzz_1e21_V_per_m2": 2.65, "asymmetry": 0.07, "isotope": "2H", "quadrupole_coupling_size_MHz": 0.183, "highest_NQR_line_MHz": 0.14}, "H2": {"Vzz_1e21_V_per_m2": 2.94, "asymmetry": 0.07, "isotope": "2H", "quadrupole_coupling_size_MHz": 0.203, "highest_NQR_line_MHz": 0.156}, "H3": {"Vzz_1e21_V_per_m2": 2.72, "asymmetry": 0.07, "isotope": "2H", "quadrupole_coupling_size_MHz": 0.188, "highest_NQR_line_MHz": 0.145}, "H4": {"Vzz_1e21_V_per_m2": 2.6, "asymmetry": 0.06, "isotope": "2H", "quadrupole_coupling_size_MHz": 0.18, "highest_NQR_line_MHz": 0.137}, "H5": {"Vzz_1e21_V_per_m2": 2.74, "asymmetry": 0.06, "isotope": "2H", "quadrupole_coupling_size_MHz": 0.189, "highest_NQR_line_MHz": 0.145}, "H6": {"Vzz_1e21_V_per_m2": 2.77, "asymmetry": 0.02, "isotope": "2H", "quadrupole_coupling_size_MHz": 0.191, "highest_NQR_line_MHz": 0.144}, "H7": {"Vzz_1e21_V_per_m2": 2.79, "asymmetry": 0.02, "isotope": "2H", "quadrupole_coupling_size_MHz": 0.193, "highest_NQR_line_MHz": 0.145}, "H8": {"Vzz_1e21_V_per_m2": 2.97, "asymmetry": 0.08, "isotope": "2H", "quadrupole_coupling_size_MHz": 0.206, "highest_NQR_line_MHz": 0.158}, "H9": {"Vzz_1e21_V_per_m2": 2.6, "asymmetry": 0.07, "isotope": "2H", "quadrupole_coupling_size_MHz": 0.18, "highest_NQR_line_MHz": 0.138}, "H10": {"Vzz_1e21_V_per_m2": 2.59, "asymmetry": 0.08, "isotope": "2H", "quadrupole_coupling_size_MHz": 0.179, "highest_NQR_line_MHz": 0.138}, "H11": {"Vzz_1e21_V_per_m2": 2.77, "asymmetry": 0.02, "isotope": "2H", "quadrupole_coupling_size_MHz": 0.191, "highest_NQR_line_MHz": 0.144}, "H12": {"Vzz_1e21_V_per_m2": 2.65, "asymmetry": 0.07, "isotope": "2H", "quadrupole_coupling_size_MHz": 0.183, "highest_NQR_line_MHz": 0.141}, "H13": {"Vzz_1e21_V_per_m2": 2.79, "asymmetry": 0.01, "isotope": "2H", "quadrupole_coupling_size_MHz": 0.193, "highest_NQR_line_MHz": 0.145}, "H14": {"Vzz_1e21_V_per_m2": 2.67, "asymmetry": 0.08, "isotope": "2H", "quadrupole_coupling_size_MHz": 0.185, "highest_NQR_line_MHz": 0.142}, "H15": {"Vzz_1e21_V_per_m2": 2.77, "asymmetry": 0.09, "isotope": "2H", "quadrupole_coupling_size_MHz": 0.191, "highest_NQR_line_MHz": 0.148}, "C1": {"Vzz_1e21_V_per_m2": 4.13, "asymmetry": 0.16}, "C2": {"Vzz_1e21_V_per_m2": 2.09, "asymmetry": 0.17}, "C3": {"Vzz_1e21_V_per_m2": 1.34, "asymmetry": 0.78}, "C4": {"Vzz_1e21_V_per_m2": -5.13, "asymmetry": 0.23}, "C5": {"Vzz_1e21_V_per_m2": 4.35, "asymmetry": 0.15}, "C6": {"Vzz_1e21_V_per_m2": -1.85, "asymmetry": 0.25}, "C7": {"Vzz_1e21_V_per_m2": 1.0, "asymmetry": 0.84}, "C8": {"Vzz_1e21_V_per_m2": 4.09, "asymmetry": 0.03}, "C9": {"Vzz_1e21_V_per_m2": 0.85, "asymmetry": 0.73}, "C10": {"Vzz_1e21_V_per_m2": 4.14, "asymmetry": 0.07}, "O1": {"Vzz_1e21_V_per_m2": -18.6, "asymmetry": 0.84, "isotope": "17O", "quadrupole_coupling_size_MHz": 11.5, "highest_NQR_line_MHz": 3.12}, "O2": {"Vzz_1e21_V_per_m2": -18.9, "asymmetry": 0.84, "isotope": "17O", "quadrupole_coupling_size_MHz": 11.7, "highest_NQR_line_MHz": 3.17}, "S": {"Vzz_1e21_V_per_m2": 15.8, "asymmetry": 0.2, "isotope": "33S", "quadrupole_coupling_size_MHz": 26.6, "highest_NQR_line_MHz": 13.4}}}, "ground_state": {"method": "r²SCAN+rVV10", "program": "dft", "energy_above_hull_meV_per_atom": 227, "magnetic_order": "none"}, "notes_on_the_results": {"notes": ["Where the asymmetry is near 1, Vzz's sign and axis say little."]}, "run_times": {"this_property": ["r²SCAN+rVV10 single point with electric field gradients (58 atoms, 100 k-points): 30 s on 16 vCPUs (AMD EPYC)."]}}